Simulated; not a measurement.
{"formula": "Ca2Ni3CuP4", "space_group": "P-4m2", "property": "Bader charges", "method": {"name": "r²SCAN, with Bader's analysis of the density", "program": "our DFT code", "known_error": "In our tests on over 100 crystals, our DFT code's and VASP's mean charges of an element differed by 0.01 e in the median, and by about 0.3 e at most, in perchlorates, where our DFT code's match a calculation with all the electrons."}, "notes": ["Sites are numbered by element in the order of the structure's list, and are given only where an element's atoms differ by 0.05 e or more.", "A Bader charge is not an oxidation state: in a salt it's usually smaller, and in an alloy it also counts how the atoms share the space.", "Our own script averages the atoms' charges, and gives any maximum of the density on a bond between two like atoms of a non-metal or metalloid to those atoms.", "Electrons between the atoms, as in an electride, count as an atom's unless the density has a maximum there."], "values": {"mean_charges_e": {"Ca": 1.4, "Ni": -0.05, "Cu": 0.17, "P": -0.71}, "charges_of_unlike_sites_e": {"Ni1": 0.04, "Ni2": -0.09, "P1": -0.48, "P2": -0.47, "P3": -0.94}, "mean_basin_volumes_Å3": {"Ca": 12.2, "Ni": 12.5, "Cu": 12.5, "P": 18.0}}, "structure": {"cell": {"a": 3.963, "c": 9.303}, "sites": [["Ca", "2g", 0, 0.5, 0.2537], ["Ni", "1a", 0, 0, 0], ["Ni", "2g", 0, 0.5, 0.6165], ["Cu", "1b", 0.5, 0.5, 0], ["P", "1c", 0.5, 0.5, 0.5], ["P", "1d", 0, 0, 0.5], ["P", "2g", 0, 0.5, 0.862]], "relaxed_in": "r²SCAN", "starting_structure": "a calculated one from the Alexandria database"}, "ground_state": {"method": "r²SCAN", "program": "our DFT code", "energy_above_hull_meV_per_atom": 33, "magnetic_order": "none"}, "run_times": {"this_property": ["Our DFT code, r²SCAN single point with Bader charges (10 atoms, 588 k-points): 51 s on 4 vCPUs (AMD EPYC)."]}}